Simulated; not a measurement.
{"formula": "Cs2AgF6", "space_group": "I4/mmm", "property": "band gap and magnetic moments under pressure", "method": {"name": "r²SCAN, from cells of slightly less and more volume with the shape and atoms relaxed, at 0 K", "program": "dft", "known_error": "In our tests of r²SCAN on nine mostly stiff crystals without moments, the gap's dE/d ln V was on average 1.0 eV from the measured one and its dE/dP 7 meV per GPa, though a soft crystal's error per GPa can be many times that, and those tests say nothing of a magnet's slopes."}, "notes": ["The remaining notes are on the crystal's structure and ground state.", "r²SCAN can choose the wrong magnetic order, or give one to a crystal that really has none."], "caution": "Some of these results are doubtful; see the notes after them.", "values": {"gap_slope_with_pressure_meV_per_GPa": null, "gap_slope_with_log_volume_eV": null, "least_direct_gap_slope_with_log_volume_eV": null, "log_moment_slope_with_log_volume": null, "hydrostatic_bulk_modulus_GPa": null}, "structure": {"cell": {"a": 6.535, "c": 8.681}, "sites": [["Cs", "4d", 0, 0.5, 0.25], ["Ag", "2a", 0, 0, 0], ["F", "4e", 0, 0, 0.2185], ["F", "8h", 0.2189, 0.2189, 0]], "relaxed_in": "r²SCAN", "starting_structure": "a calculated one from the Materials Project"}, "ground_state": {"method": "r²SCAN", "program": "dft", "energy_above_hull_meV_per_atom": 0, "band_gap_eV": 0.55, "magnetic_order": "antiferromagnetic", "kind_of_order_is_decided_in_this_method": false}, "notes_on_the_results": {"notes": ["Under pressure the cell has a strain that costs next to nothing, so no slope is given.", "Its elastic constants didn't settle whether the structure is mechanically stable, and these results are for it with its symmetry kept.", "The remaining notes are on the crystal's structure and ground state.", "The crystal's relaxation began in space group Fm-3m with 9 atoms in the primitive cell, and didn't keep that symmetry.", "The magnetic order is undecided, since the lowest states are too close to rank with confidence.", "Without a U, the gap in r²SCAN of a compound with moments on an open d shell can be several times too narrow."]}, "run_times": {"this_property": ["r²SCAN relaxation in a fixed cell, 4 runs (18 atoms, 108 k-points, spin-polarised): from 44 s (7 steps) to 2.2 min (8 steps) on 16 vCPUs (Intel Xeon), summing to 5.4 min."]}}